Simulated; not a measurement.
{"formula": "Fe3Ni12Cu", "space_group": "P4/mmm", "property": "magnetic ground state among collinear orders", "method": {"name": "r²SCAN", "program": "dft", "known_error": "On metals of V to Ni other than oxides and halides in our tests, it told rightly whether a magnet has a net moment or is an antiferromagnet in 82 of 96, made strong magnets' net moments 14% too large on average, and gave moments to 13 of 22 that have no magnetic order. Its competing phases and elements may have used any of our builds. Put on one zero, their energies agreed within 0.13 meV per atom in nine of ten, but about one magnetic run in fifty ended in another state."}, "notes": ["The moments are spins alone, and a site's is that within a sphere whose radius is about 0.4 of its atom's shortest bond.", "A label such as Fe1 counts that element's sites, in the structure's order.", "Moments that are too large can reverse the polarisation's sign, as they do in iron.", "r²SCAN puts the magnetic metals Cr, Fe and Co too low in energy beside many of their compounds, so one that has been made can seem unstable, most of all where that element is among its competing phases.", "In our tests r²SCAN made most magnetic metals' net moments too large, a few by over half. A weak moment can be several times too large, and even a large one may not be real."], "caution": "Some of these results are doubtful; see the notes after them.", "structure": {"cell": {"a": 3.512, "c": 14.021}, "sites": [["Fe", "1a", 0, 0, 0], ["Fe", "2g", 0, 0, 0.2525], ["Ni", "1c", 0.5, 0.5, 0], ["Ni", "1d", 0.5, 0.5, 0.5], ["Ni", "2h", 0.5, 0.5, 0.2496], ["Ni", "4i", 0, 0.5, 0.1251], ["Ni", "4i", 0, 0.5, 0.3742], ["Cu", "1b", 0, 0, 0.5]], "relaxed_in": "r²SCAN", "starting_structure": "a calculated one from the Alexandria database"}, "values": {"magnetic_order": "ferromagnetic", "kind_of_order_is_decided_in_this_method": true, "net_moment_μB_per_formula_unit": 17.47, "magnetisation_T": 1.18, "site_moments_μB": {"Fe1": 3.17, "Fe2": 3.14, "Ni1": 0.8, "Ni2": 0.68, "Ni3": 0.79, "Ni4": 0.81, "Ni5": 0.72}, "spin_polarisation_at_fermi_level_percent": -54, "list_of_orders": [{"order": "parallel spins", "energy_meV_per_magnetic_atom": 0}, {"order": "spins opposed in none of the Fe1–Fe1 pairs at 3.51 Å, none of the Fe1–Fe2 pairs at 3.54 Å and all of the Fe2–Fe2 pairs at 6.94 Å", "energy_meV_per_magnetic_atom": 10.4}, {"order": "spins opposed in 1/4 of the Fe1–Fe1 pairs at 3.51 Å, none of the Fe1–Fe2 pairs at 3.54 Å and none of the Fe2–Fe2 pairs at 6.94 Å", "energy_meV_per_magnetic_atom": 55}, {"order": "spins opposed in all of the Fe1–Fe1 pairs at 3.51 Å, none of the Fe1–Fe2 pairs at 3.54 Å and none of the Fe2–Fe2 pairs at 6.94 Å", "energy_meV_per_magnetic_atom": 105}]}, "ground_state": {"method": "r²SCAN", "program": "dft", "energy_above_hull_meV_per_atom": 10}, "notes_on_the_results": {"notes": ["By their coarse meshes of k-points, the list's energies can be several meV off.", "The polarisation is averaged over about 0.1 eV, and is negative since it favours the minority spin.", "This is the lowest state found from 16 collinear starts. The list's distances and energies, per Fe or Ni atom, are from rougher runs with fewer k-points, on the structure relaxed from parallel spins. With the two compared states relaxed and with the full k-points, the best other state lies 9.3 meV per Fe or Ni atom higher. The list leaves out further states, from +61 up."]}}